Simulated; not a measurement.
{"formula": "Sr3Lu2O6", "space_group": "I4/mmm", "property": "refractive index and optical absorption", "method": {"name": "r²SCAN by independent particles, moved to HSE06's gap, without excitons, local fields, phonons or spin–orbit coupling", "program": "dft", "known_error": "In our tests on 54 crystals with direct gaps over 1.2 eV, it missed the refractive index measured below the gap by 3% on average, while Abbe numbers were about a quarter too high, and absorption near the edge was often only half the measured."}, "notes": ["r²SCAN puts lutetium's filled 4f level too high, so it may form the valence top here or mix into it, where a real crystal's doesn't.", "The remaining notes are on the crystal's structure and ground state.", "The gap in r²SCAN is typically 20 to 30% too narrow, by our tests."], "caution": "Some of these results are doubtful; see the notes after them.", "values": {"refractive_index_at_long_wavelengths": 1.87, "electronic_permittivity": 3.51, "refractive_index_at_589_nm": 1.91, "refractive_index_at_589_nm_by_polarisation": {"across c": 1.88, "along c": 1.95}, "birefringence_at_long_wavelengths": 0.056, "birefringence_at_589_nm": 0.061, "abbe_number": 38, "onset_of_direct_absorption_at_1_per_μm_eV": 5.1, "onset_above_band_gap_eV": 0.86, "onset_of_direct_absorption_at_10_per_μm_eV": 5.58, "direct_absorption_at_589_nm_per_μm": 0, "efficiency_of_an_ideal_solar_cell_0.5_μm_thick_by_direct_absorption_percent": 0.0}, "structure": {"cell": {"a": 4.215, "c": 20.238}, "sites": [["Sr", "2a", 0, 0, 0], ["Sr", "4e", 0, 0, 0.1819], ["Lu", "4e", 0, 0, 0.3996], ["O", "4e", 0, 0, 0.2982], ["O", "8g", 0, 0.5, 0.0806]], "relaxed_in": "r²SCAN", "starting_structure": "a guess, made by putting other elements into a structure that a learned potential had relaxed, and scaling its cell"}, "ground_state": {"method": "r²SCAN", "program": "dft", "energy_above_hull_meV_per_atom": 125, "magnetic_order": "none"}, "notes_on_the_results": {"notes": ["Every transition is moved up by 1.20 eV, which makes the least direct gap 4.35 eV, as in HSE06. The band gap in HSE06 is 4.23 eV, and without phonons nothing is absorbed between the two.", "The transition across r²SCAN's least direct gap, at Γ, is weak: its Kane energy 2|p|²/m is 0.36 eV, as a mean over polarisations (0.55 across c and 0.00 along c). That is summed over the 4 transitions within about 0.03 eV of the lowest. The first transition at that point whose mean Kane energy is 1 eV or more lies 0.94 eV higher.", "Direct absorption that is under 1 per μm, but can still matter in a thick piece, begins at the least direct gap of 4.35 eV.", "Some polarisation reaches 1 per μm at 5.00 eV, and at 5.16 eV all of them do, a spread of 0.16 eV. By axis, it is first reached at 5.00 eV across c and 5.16 eV along c.", "Up to 11 eV, the mean ε₂, smoothed, has peaks of 4.0 at 7.5 eV and 4.8 at 8.3 eV.", "Spin–orbit coupling, which is left out, narrows the least direct gap by 0.09 eV, and may move the onsets by as much.", "The onsets share the error of HSE06's gap. In our tests on crystals other than halides to which it gave 4 to 6 eV, HSE06 missed 14 measured band gaps by 0.4 eV on average, nearly always too narrow, and 28 edges of absorption by as much, either way."]}, "run_times": {"this_property": ["HSE06 single point with band energies (11 atoms, 25 k-points, bands at 3 k-points): 6 s on 16 vCPUs (AMD EPYC).", "r²SCAN single point with independent-particle optics, 2 runs (11 atoms, 100 k-points): 11 s (1 k-point for the optics, 44 empty bands) and 2.2 min (63 empty bands) on 4 vCPUs (AMD EPYC).", "Together these used 11 vCPU-minutes."]}}